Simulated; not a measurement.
{"formula": "Y5Co5Ga", "space_group": "Cmcm", "property": "electric field gradients and quadrupole couplings", "method": {"name": "r²SCAN", "program": "dft", "known_error": "In our tests on 74 crystals, none a known magnet or with a U, 83 quadrupole couplings lay typically 10% from the measured ones, but small ones can be far off, and in four salts with nearly degenerate d orbitals Fe's Mössbauer splittings were mostly 1.6 to 3 times too large."}, "notes": ["The gradients are for atoms at rest. Vzz is the tensor's principal value of largest size. A coupling is the size of eQVzz/h, for the isotope's tabulated quadrupole moment Q (Stone, IAEA, INDC(NDS)-0833, 2021). A site's number counts its element's sites in the structure's order.", "The gradients are those of the magnetic state, whose order, uneven filling of the orbitals or slight distortion can give a site a gradient or an asymmetry that the structure's symmetry forbids. Where it makes a site's atoms differ, the largest is given. An NQR line leaves out the hyperfine field of that order, which would split it.", "The remaining notes are on the crystal's structure and ground state.", "r²SCAN puts the magnetic metals Cr, Fe and Co too low in energy beside many of their compounds, so one that has been made can seem unstable, most of all where that element is among its competing phases.", "r²SCAN can give a metal moments that are too large, or that the real one lacks, and can choose the wrong order."], "caution": "Some of these results are doubtful; see the notes after them.", "values": {"sites": {"Y1": {"Vzz_1e21_V_per_m2": -3.15, "asymmetry": 0.2}, "Y2": {"Vzz_1e21_V_per_m2": -3.01, "asymmetry": 0.53}, "Y3": {"Vzz_1e21_V_per_m2": 7.87, "asymmetry": 0.64}, "Co1": {"Vzz_1e21_V_per_m2": -3.43, "asymmetry": 0.61, "isotope": "59Co", "quadrupole_coupling_size_MHz": 34.8, "highest_NQR_line_MHz": 7.17}, "Co2": {"Vzz_1e21_V_per_m2": -2.85, "asymmetry": 0.07, "isotope": "59Co", "quadrupole_coupling_size_MHz": 28.9, "highest_NQR_line_MHz": 6.19}, "Co3": {"Vzz_1e21_V_per_m2": 2.84, "asymmetry": 0.88, "isotope": "59Co", "quadrupole_coupling_size_MHz": 28.8, "highest_NQR_line_MHz": 5.66}, "Ga": {"Vzz_1e21_V_per_m2": 6.34, "asymmetry": 0.86, "Vzz_axis": "at 89° to its shortest bond (to Co)", "isotope": "69Ga", "quadrupole_coupling_size_MHz": 26.2, "highest_NQR_line_MHz": 14.6}}}, "structure": {"cell": {"a": 4.232, "b": 10.272, "c": 20.062}, "sites": [["Y", "4c", 0, 0.269, 0.25], ["Y", "8f", 0, -0.0168, 0.1547], ["Y", "8f", 0, 0.2734, 0.0662], ["Co", "4c", 0, 0.5744, 0.25], ["Co", "8f", 0, 0.3234, 0.6519], ["Co", "8f", 0, 0.4348, 0.5536], ["Ga", "4a", 0, 0, 0]], "relaxed_in": "r²SCAN", "starting_structure": "a measured one from the Crystallography Open Database"}, "ground_state": {"method": "r²SCAN", "program": "dft", "energy_above_hull_meV_per_atom": 51, "magnetic_order": "antiferromagnetic"}, "notes_on_the_results": {"notes": ["By Löwdin's projections, Ga's p orbital along the axis of Vzz holds 0.93 electrons, and the two across it 0.94 each on average. These counts move charge from anions to cations, so they compare only between sites with like neighbours, and to about 0.03 electron. In our tests an imbalance of under 0.2 electron followed the gradient poorly.", "At Y1, Y2, Y3, Co1, Co2 and Co3, a coarser mesh of k-points may change the gradient by up to a quarter, or by 0.04 × 10²¹ V/m² where it is small.", "Where the asymmetry is near 1, Vzz's sign and axis say little."]}, "run_times": {"this_property": ["r²SCAN single point with electric field gradients, 2 runs (44 atoms, spin-polarised): 6.2 min (56 k-points) and 9.1 min (120 k-points) on 16 vCPUs (AMD EPYC).", "r²SCAN single point (44 atoms, 144 k-points, spin-polarised): 9.2 min on 16 vCPUs (AMD EPYC).", "Together these used 6.5 vCPU-hours."]}}